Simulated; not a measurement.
{"formula": "LiHP2O6", "space_group": "C2/c", "property": "band gap", "method": {"name": "HSE06, without phonons or spin–orbit coupling, but for the values that name the coupling", "program": "dft"}, "notes": ["HSE06's band edges were sought on its k-mesh, at points where the ground state's bands lie at or near their edges, and where its own levels pointed to a narrower gap. So a place that symmetry doesn't fix is usually taken from those bands, and is only rough.", "Coordinates of k are in the reciprocal axes of the conventional cell."], "structure": {"cell": {"a": 10.274, "b": 10.514, "c": 4.658, "beta": 109.93}, "sites": [["Li", "4e", 0, 0.198, 0.25], ["H", "4e", 0, 0.6795, 0.25], ["P", "8f", 0.195, 0.4126, 0.6493], ["O", "8f", 0.0809, 0.3162, 0.617], ["O", "8f", 0.1608, 0.1284, 0.2114], ["O", "8f", 0.1601, 0.4636, 0.3079]], "relaxed_in": "r²SCAN", "starting_structure": "a calculated one from the Alexandria database"}, "values": {"band_gap_eV": 7.76, "gap_type": "indirect", "valence_top_at": "near k = (0.19, 0, 0.38)", "conduction_bottom_at": "Γ", "least_direct_gap_eV": 7.81, "least_direct_gap_at": "Γ", "band_gap_with_spin_orbit_eV": 7.76}, "ground_state": {"method": "r²SCAN", "program": "dft", "energy_above_hull_meV_per_atom": 18, "band_gap_eV": 6.57, "magnetic_order": "none"}, "notes_on_the_results": {"notes": ["Spin–orbit coupling doesn't change the gap in r²SCAN on this structure, and so is taken not to change HSE06's."], "on_the_method": {"known_error": "In our tests on 19 crystals other than halides to which it gave over 6 eV, HSE06 missed the measured gap, mostly an edge of absorption, by 0.65 eV on average, and was usually too narrow."}}, "run_times": {"this_property": ["HSE06 single point with band energies (20 atoms, 24 k-points, bands at 2 k-points): 40 s on 16 vCPUs (AMD EPYC 7R43).", "r²SCAN+SOC single point with band energies (20 atoms, 36 k-points, with a search for the band edges over many further k-points): 14 s on 16 vCPUs (AMD EPYC).", "Together these used 14 vCPU-minutes.", "Of these, the runs added for a study of the band edges with spin–orbit coupling (methods run: r²SCAN+SOC) used 3.7 vCPU-minutes.", "A calculation may also rest on runs that weren't added for it."]}}